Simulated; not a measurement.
{"material": "amorphous Al₇₃Zr₂₇ oxide", "nominal_atomic_percent": {"Al": 27.7, "O": 62.05, "Zr": 10.25}, "how_its_cells_were_made": "The learned potential PET-MAD-S 1.6 cooled 6 melts of about 101 atoms (starting temperature 3400 to 3800 K) at 74 to 84 K/ps, with its pressure corrected to DFT's, to 45% of their starting temperature, and then to 300 K in a few ps. VASP, in r²SCAN+rVV10 without spin, then relaxed each glass's atoms and volume at 0 K. Springs kept the hot anions from pairing. So fast a quench leaves more disorder than a real glass has, and the composition may really crystallise or unmix.", "cell": "Number 4 of 6. One cell's values scatter about the glass's.", "atoms_in_the_cell": {"Al": 28, "O": 62, "Zr": 10}, "structure": {"method": "A learned potential's quench, last relaxed in r²SCAN+rVV10 by our DFT code.", "cubic_cell_side_angstrom": 10.409, "positions_angstrom": {"Al": [[9.88, 2.72, 0.27], [1.6, 2.21, 5.5], [10.35, 2.96, 8.02], [8.14, 0.58, 1.12], [1.29, 8.78, 0.57], [0.53, 5.61, 9.85], [6.71, 8.37, 0.96], [5.27, 1.19, 2.13], [0.56, 3.97, 2.6], [2.71, 4.63, 8.36], [3.65, 7.41, 5.07], [7.7, 3.77, 2.58], [3.19, 5.25, 2.91], [4.16, 9.51, 7.43], [5.39, 4.59, 1.41], [7.32, 3.0, 9.81], [3.65, 4.7, 5.71], [3.76, 10.03, 0.33], [4.33, 8.47, 2.74], [3.69, 6.87, 10.21], [8.53, 6.22, 7.19], [7.3, 2.47, 6.67], [6.39, 0.04, 9.33], [7.36, 9.23, 6.8], [5.57, 3.05, 4.13], [3.69, 0.33, 4.67], [5.35, 6.73, 7.23], [6.22, 6.03, 9.62]], "O": [[6.04, 8.09, 2.55], [2.04, 0.29, 0.72], [9.0, 3.01, 9.16], [1.44, 5.44, 2.88], [4.34, 1.47, 0.55], [5.84, 2.98, 2.27], [9.61, 0.46, 3.87], [8.7, 7.23, 3.11], [5.19, 0.51, 8.21], [8.22, 9.28, 0.76], [4.19, 4.28, 4.08], [2.51, 6.02, 5.46], [7.44, 0.72, 6.27], [0.65, 3.33, 4.51], [4.14, 5.06, 7.37], [3.02, 8.28, 0.61], [5.7, 8.6, 7.11], [2.06, 0.94, 4.32], [7.36, 8.9, 4.96], [6.26, 4.36, 10.26], [7.39, 7.14, 10.32], [0.22, 9.36, 9.69], [7.75, 9.72, 8.54], [3.61, 6.93, 3.21], [8.26, 3.16, 1.06], [3.15, 8.09, 6.71], [7.55, 2.86, 4.19], [8.94, 3.17, 6.67], [0.4, 7.11, 0.61], [4.02, 9.04, 4.42], [5.71, 3.01, 5.92], [3.65, 0.56, 6.42], [2.36, 5.91, 9.58], [0.84, 2.03, 9.55], [0.79, 9.03, 2.23], [4.98, 6.25, 0.81], [9.6, 6.31, 8.81], [4.2, 10.09, 2.13], [9.33, 4.51, 3.03], [7.1, 1.28, 10.3], [3.57, 4.19, 1.48], [9.77, 1.18, 1.23], [2.95, 3.13, 6.19], [5.52, 9.37, 0.03], [3.09, 9.87, 8.91], [3.35, 3.1, 8.99], [0.4, 4.23, 0.67], [5.21, 6.58, 5.43], [6.88, 5.95, 7.91], [6.62, 5.23, 2.74], [8.62, 7.97, 7.19], [0.96, 4.4, 8.28], [7.82, 5.7, 5.47], [1.45, 2.5, 2.14], [0.77, 1.71, 6.99], [6.5, 2.73, 8.21], [4.82, 6.97, 8.91], [0.73, 9.24, 7.12], [4.93, 1.37, 3.95], [6.95, 0.54, 2.42], [0.84, 7.89, 4.52], [10.14, 5.8, 6.27]], "Zr": [[1.06, 7.43, 6.33], [8.94, 8.22, 9.36], [0.79, 0.58, 2.66], [2.61, 2.47, 0.44], [9.35, 4.33, 5.1], [0.17, 7.14, 2.78], [4.55, 2.29, 7.49], [7.74, 0.35, 4.29], [6.97, 6.88, 4.04], [1.27, 0.16, 8.41]]}}, "density": {"method": "The volume that VASP's r²SCAN+rVV10 gave after the learned potential's quench.", "known_error": "It was 4% from the measured density (root mean square) in 45 oxide glasses and dense films.", "g_per_cm3": 3.92}, "thermal_conductivity": {"method": "Calculated by the harmonic theory of Allen and Feldman, in r²SCAN+rVV10 without spin, by our plane-wave PAW DFT code. That relaxed the cell's atoms again at its volume, to 0.003 eV/Å, and found its force constants by perturbation theory, at 500 eV and Γ. They were interpolated to 4×4×4 wavevectors, with the long-ranged forces of the Born charges. A mode's diffusivity sums its couplings to the others by the heat flux, and we gave that sum's delta function a Gaussian's standard deviation of 1.4 meV, which is four spacings of the lower half of the modes. The modes have Bose–Einstein statistics, and the structure is frozen at every temperature. Anharmonicity, the long free paths of sound waves, any electrons' heat and a film's interfaces are left out.", "known_error": "It usually reads low, and it failed its check on films. For about 55 bulk oxide glasses at room temperature, it gave a median 0.8 of the measured value, and 0.65 to 1.1 for eight in ten. About a quarter of those were measured as diffusivities, which we multiplied by our own heat capacities. For 19 oxide and nitride films the median was 0.8 too, but that range was 0.5 to 1.6, and it predicted the changes between one laboratory's films no better than assuming none. In–Zn and In–Ga–Zn oxides read 0.45 to 0.75, and no oxide of Hf or Zr could be checked. Other temperatures are nearly unchecked, and the cold values can be much lower still, as Si₃N₄'s was at 100 K.", "at_300_k_w_per_m_k": 1.23, "along_x_y_and_z_at_300_k_w_per_m_k": [1.19, 1.2, 1.3], "by_temperature_w_per_m_k": {"100 K": 0.503, "150 K": 0.766, "200 K": 0.968, "250 K": 1.12, "300 K": 1.23, "400 K": 1.37, "500 K": 1.45, "600 K": 1.5}}, "dielectric_response": {"method": "Perturbation theory in r²SCAN+rVV10 by our DFT code, on a shifted 2×2×2 mesh, with the ions' part from the harmonic modes at Γ. One soft mode can dominate that part in a cell.", "known_error": "These weren't themselves checked against measurements. In 356 oxide cells both constants were a median 2% above those of a method in VASP, whose static constant erred by about 25% against measured oxides. That one was 1.6 to 1.8 times too high for five of nine films with much La or Zr, and only 0.4 to 0.6 of the four highest measured constants, those of Nb₂O₅, SrTa₂O₆, LaLuO₃ and a bismuth borate.", "electronic_dielectric_constant": 3.38, "static_dielectric_constant": 13.2, "mean_born_charges_e": {"Al": 2.89, "O": -2.07, "Zr": 4.77}}, "run_times": ["r²SCAN+rVV10 relaxation, perturbation theory with a field and Allen–Feldman sums in our DFT code (100 atoms): 399 s on 16 vCPUs (AMD EPYC)."]}